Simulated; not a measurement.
{"formula": "ZnGeN2", "space_group": "Pna2_1", "property": "point defect", "of": {"defect": "Ge on Zn's site"}, "method": {"name": "HSE06 supercell at one k-point, with the atoms held where r²SCAN left them after a search in PBEsol, and corrected for its size", "program": "VASP 6.6.1, with our DFT code for the band gap and the permittivities, and pydefect 0.10.1 for the correction", "known_error": "This sort of defect wasn't checked systematically, but donors' levels deeper than 0.1 eV were 0.3 eV from measured ones on average, and anion vacancies' 0.5 eV."}, "notes": ["Charges from +2 to 0 were calculated, in a supercell of 64 atoms whose images lie 9.9 Å apart. There, at one k-point, VASP relaxed eight defect structures with PBEsol, and then, with r²SCAN, the best at each charge that the defect held. A relaxation stops, often at its first step in the second functional, once it is predicted to gain under 4 meV more in the first or 8 meV in the second, and that gain is counted. One that runs out of steps may have up to 50 meV left. The size correction (after Kumagai and Oba) uses a static permittivity of 9.6 to 10.5 by axis.", "Only the nearest neighbours are listed, so longer bonds may be left out.", "The remaining notes are on the crystal's structure and ground state.", "The gap in r²SCAN is typically 20 to 30% too narrow, by our tests."], "caution": "Some of these results are doubtful; see the notes after them.", "structure": {"cell": {"a": 5.447, "b": 6.425, "c": 5.187}, "sites": [["Zn", "4a", 0.0837, 0.1245, 0], ["Ge", "4a", 0.0766, 0.6254, 0.0009], ["N", "4a", 0.0661, 0.61, 0.3596], ["N", "4a", 0.0979, 0.1403, 0.393]], "relaxed_in": "r²SCAN", "starting_structure": "a measured one from the Crystallography Open Database"}, "values": {"host_band_gap_eV": 3.25, "stable_charges": null, "transition_levels": [{"charges": "+2/0", "above_valence_band_eV": null, "below_conduction_band_eV": null}]}, "ground_state": {"method": "r²SCAN", "program": "our DFT code", "energy_above_hull_meV_per_atom": 0, "magnetic_order": "none"}, "notes_on_the_results": {"notes": ["VASP then ran HSE06 on four of the defect's structures and on the perfect cell, with the atoms held. Those are the states that were stable in r²SCAN or might become so, and the hybrid hasn't tested any other charge. The valence-band top is the perfect cell's highest level, moved by r²SCAN's step from its k-point to the true top, and the gap of 3.3 eV is HSE06's by our DFT code.", "As the Fermi level rises through the gap, the defect's charge seems to go from +2 to 0. (+2/0) isn't settled: at a charge of +1, the study in r²SCAN traps its electron, and the hybrid binds it less than that study does, and by under 0.6 eV if at all, on a structure from that study. Whatever that state's energy, the charges +2 and 0 cross 3.11 eV above the valence-band top and 0.14 eV below the conduction-band bottom. The charge of 0 may not be stable at all, since the state at a charge of +1 may lie lower. No negative state was found to be stable in the gap.", "Counting from the valence-band top, the study from r²SCAN's energies, in the same gap, has (+2/+1) at 2.91 eV; (+1/0) unsettled at 3.21 eV. Not all of that study's levels are settled.", "At a charge of +2, it has 4 N at 1.91 Å, where Zn had 4 N at 2.04 Å. At a charge of 0, it has 4 N at 2.14 to 2.27 Å, where Zn had 4 N at 2.04 Å.", "The study in r²SCAN traps an electron 0.35 eV from the conduction-band bottom, at a charge of +1. Methods can differ by half an eV or more on such a carrier, even on one structure.", "No run was made at a negative charge, since the search stops where PBEsol shows no level of the defect's own for more electrons, so such a state isn't ruled out.", "These further numbers aren't settled. A state at a charge of +1 isn't counted, since a carrier is bound less than in the study in r²SCAN. If it is counted, then by HSE06's own states, at +2, +1 and 0, the metastable (+2/+1) lies 0.03 eV below the conduction-band bottom.", "HSE06 often makes so wide a gap too narrow, by a few tenths of an eV or, in the widest, by over 2 eV, so levels may lie further from one edge or both than is given, and one just inside the true gap may be missed."]}, "run_times": {"this_property": ["Our DFT code, r²SCAN single point (16 atoms, 54 k-points): 8 s on 4 vCPUs (AMD EPYC).", "Our DFT code, HSE06 single point (16 atoms, 54 k-points): 57 s on 16 vCPUs (Intel Xeon).", "Our DFT code, r²SCAN single point with band energies (16 atoms, 108 k-points, bands at 4 k-points): 30 s on 4 vCPUs (Intel Xeon).", "Our DFT code, r²SCAN DFPT Γ-point phonons, permittivity and Born charges with their ground state (16 atoms, 96 k-points, 800-point k-mesh for the field's response in a reduced basis): 14 min on 16 vCPUs (AMD EPYC).", "pydefect, finite-size charge corrections, 15 runs: 1 to 3 s each on 4 vCPUs (AMD EPYC), summing to 35 s.", "Its runs, timed or not, include those on the perfect crystal, and the semilocal search for the defect's structures."]}}